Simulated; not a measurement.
{"formula": "C15H18N2O4", "space_group": "P-1", "property": "electric field gradients and quadrupole couplings", "method": {"name": "r²SCAN+rVV10", "program": "dft", "known_error": "In our tests on 74 crystals, 83 quadrupole couplings of various elements lay typically 10% from the measured ones, and within 25% four times in five, though small ones can be far off."}, "notes": ["The gradients are for atoms at rest. Vzz is the tensor's principal value of largest size. A coupling is the size of eQVzz/h, for the isotope's tabulated quadrupole moment Q (Stone, IAEA, INDC(NDS)-0833, 2021). A site's number counts its element's sites in the structure's order.", "Our tests had no ²H, and no ¹⁴N in a molecule. Where water or a CH₃, NH₃ or NH₄ group turns, a measured coupling is an average, and can be far smaller."], "caution": "The crystal's structure or ground state is in some doubt; see the notes after the results.", "structure": {"cell": {"a": 6.583, "b": 10.736, "c": 10.844, "alpha": 65.45, "beta": 84.1, "gamma": 80.9}, "sites": [["C", "2i", 0.0205, 0.0557, 0.1457], ["C", "2i", 0.025, 0.9113, 0.3722], ["C", "2i", 0.0341, 0.2151, 0.9041], ["C", "2i", 0.0484, 0.1524, 0.4963], ["C", "2i", 0.0603, 0.6791, 0.2088], ["C", "2i", 0.0759, 0.8353, 0.9698], ["C", "2i", 0.1227, 0.7546, 0.5712], ["C", "2i", 0.1334, 0.6588, 0.7166], ["C", "2i", 0.2567, 0.1246, 0.4391], ["C", "2i", 0.2609, 0.6204, 0.1957], ["C", "2i", 0.2708, 0.4701, 0.4308], ["C", "2i", 0.2799, 0.7748, 0.9594], ["C", "2i", 0.3205, 0.3549, 0.0573], ["C", "2i", 0.3491, 0.2071, 0.7763], ["C", "2i", 0.3717, 0.6679, 0.0688], ["H", "2i", 0.0218, 0.3575, 0.6939], ["H", "2i", 0.0166, 0.5885, 0.7452], ["H", "2i", 0.1039, 0.7171, 0.7799], ["H", "2i", 0.1289, 0.4273, 0.4344], ["H", "2i", 0.1758, 0.0109, 0.1287], ["H", "2i", 0.1728, 0.4201, 0.0373], ["H", "2i", 0.24, 0.5546, 0.4642], ["H", "2i", 0.2484, 0.133, 0.3358], ["H", "2i", 0.2841, 0.5974, 0.7384], ["H", "2i", 0.2861, 0.1853, 0.699], ["H", "2i", 0.296, 0.2468, 0.092], ["H", "2i", 0.3612, 0.1958, 0.436], ["H", "2i", 0.3259, 0.0203, 0.5009], ["H", "2i", 0.3603, 0.8157, 0.8615], ["H", "2i", 0.3841, 0.3893, 0.4936], ["H", "2i", 0.3568, 0.3176, 0.7415], ["H", "2i", 0.3978, 0.3687, 0.1346], ["H", "2i", 0.5023, 0.1508, 0.7988], ["O", "2i", 0.2254, 0.8601, 0.361], ["O", "2i", 0.2305, 0.1573, 0.9008], ["O", "2i", 0.3644, 0.5169, 0.2971], ["O", "2i", 0.4352, 0.3987, 0.9317], ["N", "2i", 0.0726, 0.9875, 0.7351], ["N", "2i", 0.2862, 0.7606, 0.4887]], "relaxed_in": "r²SCAN+rVV10", "starting_structure": "a measured one from the Crystallography Open Database"}, "values": {"sites": {"C1": {"Vzz_1e21_V_per_m2": 3.51, "asymmetry": 0.35}, "C2": {"Vzz_1e21_V_per_m2": -2.89, "asymmetry": 0.72}, "C3": {"Vzz_1e21_V_per_m2": -3.3, "asymmetry": 0.05}, "C4": {"Vzz_1e21_V_per_m2": 1.28, "asymmetry": 0.18}, "C5": {"Vzz_1e21_V_per_m2": 0.88, "asymmetry": 0.3}, "C6": {"Vzz_1e21_V_per_m2": 1.18, "asymmetry": 0.13}, "C7": {"Vzz_1e21_V_per_m2": 2.62, "asymmetry": 0.45}, "C8": {"Vzz_1e21_V_per_m2": 1.01, "asymmetry": 0.76}, "C9": {"Vzz_1e21_V_per_m2": 0.99, "asymmetry": 0.31}, "C10": {"Vzz_1e21_V_per_m2": -3.19, "asymmetry": 0.17}, "C11": {"Vzz_1e21_V_per_m2": 4.87, "asymmetry": 0.17}, "C12": {"Vzz_1e21_V_per_m2": 2.17, "asymmetry": 0.19}, "C13": {"Vzz_1e21_V_per_m2": 4.42, "asymmetry": 0.03}, "C14": {"Vzz_1e21_V_per_m2": 4.78, "asymmetry": 0.09}, "C15": {"Vzz_1e21_V_per_m2": -2.71, "asymmetry": 0.73}, "H1": {"Vzz_1e21_V_per_m2": 2.97, "asymmetry": 0.11, "isotope": "2H", "quadrupole_coupling_size_MHz": 0.205, "highest_NQR_line_MHz": 0.16}, "H2": {"Vzz_1e21_V_per_m2": 2.79, "asymmetry": 0.04, "isotope": "2H", "quadrupole_coupling_size_MHz": 0.193, "highest_NQR_line_MHz": 0.146}, "H3": {"Vzz_1e21_V_per_m2": 2.78, "asymmetry": 0.02, "isotope": "2H", "quadrupole_coupling_size_MHz": 0.192, "highest_NQR_line_MHz": 0.145}, "H4": {"Vzz_1e21_V_per_m2": 2.69, "asymmetry": 0.09, "isotope": "2H", "quadrupole_coupling_size_MHz": 0.186, "highest_NQR_line_MHz": 0.144}, "H5": {"Vzz_1e21_V_per_m2": 2.69, "asymmetry": 0.05, "isotope": "2H", "quadrupole_coupling_size_MHz": 0.186, "highest_NQR_line_MHz": 0.142}, "H6": {"Vzz_1e21_V_per_m2": 2.81, "asymmetry": 0.09, "isotope": "2H", "quadrupole_coupling_size_MHz": 0.194, "highest_NQR_line_MHz": 0.15}, "H7": {"Vzz_1e21_V_per_m2": 2.61, "asymmetry": 0.09, "isotope": "2H", "quadrupole_coupling_size_MHz": 0.181, "highest_NQR_line_MHz": 0.14}, "H8": {"Vzz_1e21_V_per_m2": 2.83, "asymmetry": 0.03, "isotope": "2H", "quadrupole_coupling_size_MHz": 0.195, "highest_NQR_line_MHz": 0.148}, "H9": {"Vzz_1e21_V_per_m2": 2.72, "asymmetry": 0.02, "isotope": "2H", "quadrupole_coupling_size_MHz": 0.188, "highest_NQR_line_MHz": 0.142}, "H10": {"Vzz_1e21_V_per_m2": 2.69, "asymmetry": 0.08, "isotope": "2H", "quadrupole_coupling_size_MHz": 0.186, "highest_NQR_line_MHz": 0.144}, "H11": {"Vzz_1e21_V_per_m2": 2.69, "asymmetry": 0.08, "isotope": "2H", "quadrupole_coupling_size_MHz": 0.186, "highest_NQR_line_MHz": 0.143}, "H12": {"Vzz_1e21_V_per_m2": 2.71, "asymmetry": 0.04, "isotope": "2H", "quadrupole_coupling_size_MHz": 0.187, "highest_NQR_line_MHz": 0.142}, "H13": {"Vzz_1e21_V_per_m2": 2.79, "asymmetry": 0.03, "isotope": "2H", "quadrupole_coupling_size_MHz": 0.193, "highest_NQR_line_MHz": 0.146}, "H14": {"Vzz_1e21_V_per_m2": 2.88, "asymmetry": 0.07, "isotope": "2H", "quadrupole_coupling_size_MHz": 0.199, "highest_NQR_line_MHz": 0.153}, "H15": {"Vzz_1e21_V_per_m2": 2.66, "asymmetry": 0.09, "isotope": "2H", "quadrupole_coupling_size_MHz": 0.184, "highest_NQR_line_MHz": 0.142}, "H16": {"Vzz_1e21_V_per_m2": 2.66, "asymmetry": 0.08, "isotope": "2H", "quadrupole_coupling_size_MHz": 0.184, "highest_NQR_line_MHz": 0.141}, "H17": {"Vzz_1e21_V_per_m2": 2.64, "asymmetry": 0.08, "isotope": "2H", "quadrupole_coupling_size_MHz": 0.183, "highest_NQR_line_MHz": 0.14}, "H18": {"Vzz_1e21_V_per_m2": 2.81, "asymmetry": 0.08, "isotope": "2H", "quadrupole_coupling_size_MHz": 0.194, "highest_NQR_line_MHz": 0.15}, "O1": {"Vzz_1e21_V_per_m2": 17.4, "asymmetry": 0.39, "isotope": "17O", "quadrupole_coupling_size_MHz": 10.7, "highest_NQR_line_MHz": 3.13}, "O2": {"Vzz_1e21_V_per_m2": 17.4, "asymmetry": 0.62, "isotope": "17O", "quadrupole_coupling_size_MHz": 10.8, "highest_NQR_line_MHz": 3.04}, "O3": {"Vzz_1e21_V_per_m2": 17.1, "asymmetry": 0.56, "isotope": "17O", "quadrupole_coupling_size_MHz": 10.6, "highest_NQR_line_MHz": 3.01}, "O4": {"Vzz_1e21_V_per_m2": 17.7, "asymmetry": 0.72, "isotope": "17O", "quadrupole_coupling_size_MHz": 11.0, "highest_NQR_line_MHz": 3.04}, "N1": {"Vzz_1e21_V_per_m2": -8.64, "asymmetry": 0.07, "Vzz_axis": "at 54° to its shortest bond (to C)", "isotope": "14N", "quadrupole_coupling_size_MHz": 4.27, "highest_NQR_line_MHz": 3.28}, "N2": {"Vzz_1e21_V_per_m2": 12.1, "asymmetry": 0.59, "Vzz_axis": "towards a neighbouring O", "isotope": "14N", "quadrupole_coupling_size_MHz": 5.96, "highest_NQR_line_MHz": 5.35}}}, "ground_state": {"method": "r²SCAN+rVV10", "program": "dft", "energy_above_hull_meV_per_atom": 263, "magnetic_order": "none"}, "notes_on_the_results": {"notes": ["By Löwdin's projections, N1's p orbital along the axis of Vzz holds 1.61 electrons, and the two across it 1.17 each on average; N2's p orbital along the axis of Vzz holds 0.84 electrons, and the two across it 1.40 each on average. These counts move charge from anions to cations, so they compare only between sites with like neighbours, and to about 0.03 electron. In our tests such counts followed large changes of a gradient, but not always those of about 10%.", "The remaining notes are on the crystal's structure and ground state.", "In our tests on crystals of molecules, so narrow a gap in r²SCAN+rVV10 was typically 25 to 40% narrower than HSE06's, which may itself be too narrow."]}, "run_times": {"this_property": ["r²SCAN+rVV10 single point with electric field gradients (78 atoms, 60 k-points): 52 s on 16 vCPUs (Intel Xeon).", "r²SCAN+rVV10 single point (78 atoms, 60 k-points): 84 s on 16 vCPUs (Intel Xeon).", "Together these used 36 vCPU-minutes."]}}